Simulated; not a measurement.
{"formula": "C16H12N4S2", "space_group": "P-1", "property": "orbital make-up of the electronic states", "method": {"name": "r²SCAN+rVV10, with Löwdin's projections of the states", "program": "our DFT code", "known_error": "In our tests on 61 crystals, our DFT code and VASP agreed within 0.05 eV on a centre and 1 point on a share nine times in ten, but another choice of orbitals often changes a share by 10 to 60% of itself, and typically moves a centre by 0.1 eV, or by 0.3 for an early metal's d and 0.7 for a metal's p."}, "notes": ["Our DFT code projects the states on free atoms' orbitals, made orthogonal by Löwdin's method, and our own script averages over energy, so counts and shares are approximate.", "A shell's centre is the mean energy of the middle 80% of its filled states, over all its element's atoms, and its marks are the means around their 10% and 90% points. Its count includes its share of the bonds, so a formally empty shell has one too.", "Energies are from the valence-band top, and states are counted down to −12 eV. A shell may have gaps between its marks, so its centre is a mean and needn't be a level. Weight in a distant band can pull a mark far out, and the centre too.", "The shares of the highest filled and the lowest empty state are means over any states that are degenerate with them. Those within 0.3 eV can differ, since a flatter band nearby can outweigh that state.", "The rest of the states lies in shells that aren't named, such as most elements' outer s, or in no orbital, as between the atoms."], "caution": "Some of these results are doubtful; see the notes after them.", "values": {"filled_shells": {"C 2p": {"electrons_per_atom": 2.6, "centre_eV": -5.48, "lower_mark_eV": -9.7, "upper_mark_eV": -1.7}, "H 1s": {"electrons_per_atom": 0.6, "centre_eV": -6.82, "lower_mark_eV": -10.1, "upper_mark_eV": -3.7}, "N 2p": {"electrons_per_atom": 3.6, "centre_eV": -5.21, "lower_mark_eV": -9.6, "upper_mark_eV": -1.3}, "S 3p": {"electrons_per_atom": 4.4, "centre_eV": -1.47, "lower_mark_eV": -5.1, "upper_mark_eV": -0.1}}, "shares_within_0.3_eV_of_the_valence_band_top_percent": {"S 3p": 90, "N 2p": 4, "C 2p": 4, "the rest": 2}, "shares_within_0.3_eV_of_the_conduction_band_bottom_percent": {"C 2p": 52, "N 2p": 25, "S 3p": 18, "H 1s": 1, "the rest": 5}, "shares_of_the_highest_filled_state_percent": {"S 3p": 91, "N 2p": 4, "C 2p": 2, "the rest": 2}, "shares_of_the_lowest_empty_state_percent": {"C 2p": 44, "N 2p": 31, "S 3p": 19, "H 1s": 1, "the rest": 6}}, "structure": {"cell": {"a": 7.124, "b": 8.649, "c": 11.787, "alpha": 84.25, "beta": 79.31, "gamma": 82.04}, "sites": [["C", "2i", 0.0053, 0.3191, 0.424], ["C", "2i", 0.0326, 0.4723, 0.4446], ["C", "2i", 0.0836, 0.4535, 0.9627], ["C", "2i", 0.076, 0.2708, 0.3126], ["C", "2i", 0.0897, 0.7769, 0.4833], ["C", "2i", 0.1276, 0.5689, 0.3542], ["C", "2i", 0.1538, 0.7234, 0.3764], ["C", "2i", 0.1944, 0.505, 0.2475], ["C", "2i", 0.3093, 0.9849, 0.7534], ["C", "2i", 0.3269, 0.2387, 0.6745], ["C", "2i", 0.4019, 0.9214, 0.6499], ["C", "2i", 0.413, 0.1911, 0.565], ["C", "2i", 0.4136, 0.0426, 0.0379], ["C", "2i", 0.4464, 0.7572, 0.6371], ["C", "2i", 0.454, 0.028, 0.5537], ["C", "2i", 0.4636, 0.2964, 0.4662], ["H", "2i", 0.0773, 0.7223, 0.0174], ["H", "2i", 0.0596, 0.1546, 0.2908], ["H", "2i", 0.1131, 0.8931, 0.5002], ["H", "2i", 0.1487, 0.241, 0.8904], ["H", "2i", 0.2262, 0.7965, 0.3062], ["H", "2i", 0.261, 0.9088, 0.8292], ["H", "2i", 0.2719, 0.5729, 0.1757], ["H", "2i", 0.2978, 0.3624, 0.6901], ["H", "2i", 0.324, 0.2548, 0.1058], ["H", "2i", 0.4063, 0.6763, 0.7113], ["H", "2i", 0.4275, 0.4209, 0.475], ["H", "2i", 0.4483, 0.7668, 0.9872], ["N", "2i", 0.0526, 0.3127, 0.9455], ["N", "2i", 0.1688, 0.3607, 0.2278], ["N", "2i", 0.2767, 0.1385, 0.7652], ["N", "2i", 0.4297, 0.188, 0.053], ["S", "2i", 0.2191, 0.9541, 0.0954], ["S", "2i", 0.2893, 0.5293, 0.9098]], "relaxed_in": "r²SCAN+rVV10", "starting_structure": "a measured one from the Crystallography Open Database"}, "ground_state": {"method": "r²SCAN+rVV10", "program": "our DFT code", "energy_above_hull_meV_per_atom": 179, "magnetic_order": "none"}, "notes_on_the_results": {"notes": ["What a shell has below the lowest energy that is counted, as in the 2s bands of N, O and F, is left out, so its count can be short. That limit may run through a band here, so the marks and centres of H 1s may depend on it.", "The remaining notes are on the crystal's structure and ground state.", "In our tests on crystals of molecules, so narrow a gap in r²SCAN+rVV10 was typically 25 to 40% narrower than HSE06's, which may itself be too narrow."]}, "run_times": {"this_property": ["Our DFT code, r²SCAN+rVV10 single point with density of states (68 atoms, 36 k-points, 280-point k-mesh for the density of states): 4.0 min on 16 vCPUs (AMD EPYC)."]}}